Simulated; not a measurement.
{"material": "amorphous SiO₂/largely crystalline HfO₂ with an oxide layer of Y, at 10.9×10¹⁴ cations/cm²", "family": "thinner and thicker dipole layers between amorphous silica and largely crystalline hafnia", "design": {"dopant": "Y", "codopant": null, "share": 50, "cations": 12}, "added_cations_1e14_per_cm2": {"Y": 10.88}, "method": "Learned potentials made this structure. NEP89 quenched the two films, and PET-MAD relaxed them, and then, with every mass set to 25 u, melted the middle of the stack at 5000 K, held it at 3200 K for 4.5 ps, cooled it to 1400 K in 9 ps and then to 100 K, and relaxed it. r²SCAN at 500 eV (PAW, Γ point, dipole correction) then relaxed it for up to 12 steps, towards 0.12 eV/Å. Atoms tagged 0 stayed where the potentials put them, and those tagged 2 moved as one body. The undoped stacks' and crystalline oxides' values were calculated beforehand in the DFT code, with the same PAW files. A threshold shift is the vacuum step of a blank, which is the same stack with a layer of HfO₂, less this stack's. The blank's layer has as many cations as this one. What HSE06 adds to the blank is taken from a blank with eight. No cell was tested for whether bonds still join the silica to the hafnia.", "check_against_measurements": "At this dose the method failed its check. With La, Al and Y, mean shifts from the blank were 0.37 V off, where predicting no shift gives 0.29, though the three came out in the measured order. From the stack with no layer, which wasn't the check's zero, they were 0.20 V off. The measured values were interpolated or scaled from other doses, and the other elements and quantities are unchecked at this one. Measured with Y alone, in other stacks: −0.14 V for 0.1 nm of its oxide, and −0.22 V for 0.7 nm (Zheng et al., IEEE Transactions on Electron Devices, 2022).", "limits": "There is no silicon channel, gate metal or fixed charge, and the layer was put at the interface by hand. The potentials have no explicit long-range electrostatics. PET-MAD's energies favour large dipoles more than r²SCAN's do, so it probably exaggerates differences between layers. The slab's free faces can set its gap. The melt's height is fixed by an assumed volume for each oxide, which the added thickness mostly repeats.", "note": "This is one small glass. Its step scatters from glass to glass by 0.6 to 1.2 V, depending on the layer, so only the mean of many is a prediction. A state's shares are as the DFT code divides it among the atoms, and another division would give other shares.", "zero_of_the_shifts": "The blank only adds HfO₂ to HfO₂, which should shift nothing, yet its vacuum step lies 0.41 ± 0.05 V from that of the stack with no layer, for an unknown cause. So the zero of these shifts is unsure by about that much, and those from the blank were mostly more negative than the measured ones.", "threshold_shift_of_all_cells_V": {"mean": -0.667, "standard_error": 0.079, "cells": 128, "mean_from_the_stack_with_no_layer": -0.257}, "r2SCAN": {"vacuum_step_hafnia_less_silica_eV": 0.091, "slab_gap_eV": 3.807, "highest_filled_state_shares": {"O": 0.95, "Si": 0.0, "Hf": 0.05, "Y": 0.0}, "lowest_empty_state_shares": {"O": 0.68, "Si": 0.24, "Hf": 0.01, "Y": 0.07}, "threshold_shift_V": -1.236, "largest_force_left_eV_per_angstrom": 0.046, "dopants": {"Y": {"effective_coordination_number": 5.1, "oxygen_bond_angstrom": 2.241, "share_of_its_oxygens_on_Si": 0.4, "share_of_its_oxygens_on_Hf": 0.4}}, "Si_O_Si_bridges": 42, "oxygens_on_one_Si": 12, "O_O_bonds": 0}, "structure_from_the_learned_potentials": {"cell_angstrom": [10.5, 10.5, 30.0], "elements": "O Si Si O O Si Si O O Si O O Si O O O O O Si O O O O O O O O O Si O O Si O O O Si Si O O O Si O O O Si O O Si O O Si Si Si O Si O O O O Si O O Si Si Si O Si Si O O O O O O Hf O Hf Hf O O O O Hf Hf O Hf O O O O O O Hf Hf O O Hf Hf O O Hf O O Hf Hf O O O O Hf Hf O O Hf O O Hf O O O O O Hf O O Hf O Hf O Hf O O O O Hf O O O Hf O O O O Hf Y Y O O Y Y O Y O Y Y Y Y O O Y O O O Y O O O Y O O O O O O", "tags": "011101000001011010001111010101010000000011110111101000111001010111011001112211222121221112221211221122122221111211211122121212111222221211221121111111111111111111111111111111", "positions_angstrom": [[0.079, 10.281, 7.483], [8.49, 3.477, 15.806], [7.61, 5.168, 10.276], [1.289, 3.456, 9.581], [1.404, 2.57, 7.279], [6.907, 3.311, 8.897], [5.028, 10.358, 6.847], [2.867, 2.865, 5.169], [10.083, 4.404, 7.502], [9.795, 4.608, 5.891], [2.537, 8.238, 8.251], [6.263, 1.98, 9.6], [1.362, 2.436, 5.657], [9.14, 8.091, 11.62], [7.198, 0.353, 12.711], [9.0, 10.304, 5.324], [7.931, 6.699, 9.827], [5.268, 10.115, 8.426], [1.043, 3.939, 8.079], [8.203, 4.44, 5.54], [8.57, 9.262, 9.24], [3.786, 6.402, 11.848], [1.602, 1.593, 11.304], [0.729, 8.594, 10.16], [4.459, 1.349, 6.543], [0.124, 10.153, 12.149], [0.972, 0.906, 5.267], [5.093, 0.24, 11.04], [0.024, 10.211, 5.845], [0.898, 7.745, 12.886], [4.045, 9.175, 6.314], [5.006, 0.889, 9.592], [6.815, 3.069, 7.323], [0.403, 8.743, 5.324], [2.076, 5.134, 7.684], [9.358, 0.05, 8.535], [3.682, 5.298, 7.906], [0.218, 3.483, 5.13], [10.279, 6.094, 5.441], [7.656, 1.917, 5.204], [2.996, 5.584, 10.754], [7.292, 9.141, 19.18], [7.686, 4.948, 11.862], [2.889, 3.977, 11.401], [0.621, 7.326, 6.064], [3.914, 5.336, 9.466], [6.253, 4.709, 9.44], [6.016, 9.904, 12.12], [6.681, 8.711, 11.16], [2.228, 7.192, 5.853], [0.18, 8.562, 11.707], [4.264, 2.882, 6.015], [7.805, 0.562, 6.069], [8.265, 0.832, 7.614], [0.046, 1.086, 11.284], [3.628, 1.851, 9.637], [8.331, 3.72, 9.668], [6.435, 10.212, 6.064], [4.238, 3.925, 7.272], [1.595, 7.279, 14.337], [4.31, 6.599, 7.152], [0.598, 7.268, 15.6], [3.308, 7.849, 6.862], [2.435, 2.676, 10.445], [1.248, 7.562, 8.998], [9.969, 0.898, 9.774], [7.058, 3.302, 5.752], [8.048, 8.23, 10.418], [1.651, 6.306, 10.046], [5.545, 3.432, 5.135], [0.199, 7.421, 7.648], [9.579, 1.941, 12.21], [9.504, 7.364, 20.857], [4.387, 3.547, 17.696], [4.048, 3.761, 23.344], [0.166, 3.764, 24.818], [5.747, 9.019, 20.726], [2.985, 7.35, 19.713], [5.463, 5.516, 22.861], [2.933, 5.511, 23.056], [2.608, 0.26, 24.866], [1.99, 2.111, 18.987], [6.711, 2.01, 24.444], [0.331, 5.647, 20.68], [8.185, 5.511, 23.056], [6.712, 9.01, 24.444], [2.634, 0.198, 17.205], [1.567, 0.288, 20.758], [4.646, 1.287, 19.053], [7.857, 7.259, 24.868], [5.416, 3.764, 24.816], [5.46, 2.014, 22.859], [2.808, 4.095, 18.915], [1.462, 9.008, 24.446], [4.302, 8.933, 19.294], [6.718, 7.193, 17.393], [1.462, 5.51, 24.447], [4.049, 7.261, 23.345], [9.898, 9.808, 18.916], [1.553, 3.951, 20.668], [1.462, 2.01, 24.444], [0.166, 0.264, 24.818], [6.72, 7.183, 20.723], [9.299, 3.761, 23.344], [9.298, 7.262, 23.344], [0.166, 7.265, 24.82], [0.211, 2.015, 22.861], [9.522, 7.417, 17.72], [9.532, 0.176, 21.275], [8.005, 7.139, 19.004], [5.608, 5.412, 20.737], [2.934, 9.01, 23.056], [9.827, 3.162, 16.657], [8.28, 3.659, 19.674], [7.858, 0.26, 24.867], [9.502, 5.228, 19.084], [8.342, 0.352, 19.666], [4.294, 3.71, 21.001], [2.607, 7.258, 24.869], [2.934, 2.013, 23.055], [6.82, 0.29, 21.058], [8.184, 9.012, 23.056], [2.995, 0.14, 19.233], [2.608, 3.76, 24.87], [1.548, 7.337, 21.128], [9.298, 0.262, 23.343], [7.11, 1.969, 19.046], [5.567, 1.926, 20.745], [6.83, 3.668, 21.058], [4.047, 0.262, 23.343], [5.416, 0.265, 24.817], [0.213, 5.515, 22.862], [8.184, 2.012, 23.054], [5.415, 7.264, 24.82], [0.369, 9.065, 20.637], [0.212, 9.014, 22.86], [4.261, 0.249, 21.249], [4.286, 7.2, 21.272], [6.713, 5.51, 24.446], [5.463, 9.014, 22.861], [6.954, 5.212, 19.082], [9.57, 3.842, 21.255], [7.858, 3.76, 24.869], [0.633, 2.133, 20.71], [3.748, 4.025, 13.983], [9.41, 0.521, 14.173], [6.582, 7.514, 14.197], [2.406, 5.9, 14.132], [7.047, 5.456, 13.954], [0.137, 9.144, 16.927], [3.144, 2.221, 15.051], [5.633, 5.282, 17.221], [8.686, 5.052, 15.361], [6.861, 8.797, 15.944], [0.016, 5.525, 17.012], [1.442, 2.106, 16.681], [4.412, 7.357, 13.662], [8.315, 2.483, 14.51], [5.421, 10.484, 16.064], [5.638, 1.844, 17.249], [4.918, 9.48, 13.229], [1.634, 5.914, 19.014], [2.741, 8.437, 14.645], [7.385, 2.542, 12.352], [4.253, 5.76, 19.096], [1.744, 8.833, 19.012], [0.665, 0.444, 15.367], [3.451, 0.024, 15.113], [8.765, 9.703, 15.759], [5.769, 3.582, 13.279], [7.062, 3.492, 16.63], [9.627, 2.07, 19.397], [1.814, 4.21, 17.168], [5.031, 5.506, 15.056]]}, "structure_after_r2SCAN": {"cell_angstrom": [10.5, 10.5, 30.0], "elements": "O Si Si O O Si Si O O Si O O Si O O O O O Si O O O O O O O O O Si O O Si O O O Si Si O O O Si O O O Si O O Si O O Si Si Si O Si O O O O Si O O Si Si Si O Si Si O O O O O O Hf O Hf Hf O O O O Hf Hf O Hf O O O O O O Hf Hf O O Hf Hf O O Hf O O Hf Hf O O O O Hf Hf O O Hf O O Hf O O O O O Hf O O Hf O Hf O Hf O O O O Hf O O O Hf O O O O Hf Y Y O O Y Y O Y O Y Y Y Y O O Y O O O Y O O O Y O O O O O O", "tags": "011101000001011010001111010101010000000011110111101000111001010111011001112211222121221112221211221122122221111211211122121212111222221211221121111111111111111111111111111111", "positions_angstrom": [[0.079, 10.281, 7.483], [8.32, 3.407, 15.558], [7.607, 5.195, 10.205], [1.246, 3.458, 9.578], [1.404, 2.57, 7.279], [6.895, 3.328, 8.882], [5.028, 10.358, 6.847], [2.867, 2.865, 5.169], [10.083, 4.404, 7.502], [9.795, 4.608, 5.891], [2.537, 8.238, 8.251], [6.241, 2.002, 9.584], [1.362, 2.436, 5.657], [9.063, 8.134, 11.562], [7.158, 0.296, 12.566], [9.0, 10.304, 5.324], [7.942, 6.714, 9.732], [5.268, 10.115, 8.426], [1.043, 3.939, 8.079], [8.203, 4.44, 5.54], [8.545, 9.278, 9.199], [3.79, 6.452, 11.726], [1.595, 1.593, 11.272], [0.668, 8.615, 10.079], [4.459, 1.349, 6.543], [0.055, 10.18, 12.044], [0.972, 0.906, 5.267], [5.039, 0.278, 10.996], [0.024, 10.211, 5.845], [0.86, 7.739, 12.71], [4.045, 9.175, 6.314], [4.976, 0.913, 9.555], [6.815, 3.069, 7.323], [0.403, 8.743, 5.324], [2.076, 5.134, 7.684], [9.358, 0.05, 8.535], [3.682, 5.298, 7.906], [0.218, 3.483, 5.13], [10.279, 6.094, 5.441], [7.656, 1.917, 5.204], [2.963, 5.594, 10.715], [6.992, 9.08, 18.716], [7.656, 4.965, 11.775], [2.846, 3.994, 11.363], [0.621, 7.326, 6.064], [3.902, 5.292, 9.456], [6.248, 4.744, 9.367], [5.95, 9.863, 12.021], [6.586, 8.688, 11.02], [2.228, 7.192, 5.853], [0.103, 8.599, 11.614], [4.264, 2.882, 6.015], [7.805, 0.562, 6.069], [8.265, 0.832, 7.614], [0.022, 1.132, 11.235], [3.608, 1.888, 9.584], [8.321, 3.734, 9.62], [6.435, 10.212, 6.064], [4.238, 3.925, 7.272], [1.5, 7.192, 14.146], [4.31, 6.599, 7.152], [0.445, 7.197, 15.348], [3.308, 7.849, 6.862], [2.414, 2.685, 10.415], [1.235, 7.568, 8.977], [9.982, 0.941, 9.716], [7.058, 3.302, 5.752], [7.99, 8.238, 10.348], [1.624, 6.308, 10.003], [5.545, 3.432, 5.135], [0.199, 7.421, 7.648], [9.523, 2.002, 12.096], [9.18, 7.293, 20.443], [4.131, 3.496, 17.331], [3.686, 3.699, 22.911], [-0.196, 3.702, 24.386], [5.446, 8.958, 20.299], [2.669, 7.291, 19.316], [5.102, 5.454, 22.428], [2.572, 5.449, 22.623], [2.246, 0.198, 24.434], [1.737, 2.048, 18.632], [6.35, 1.948, 24.012], [0.025, 5.577, 20.281], [7.823, 5.449, 22.624], [6.351, 8.948, 24.012], [2.367, 0.098, 16.878], [1.244, 0.223, 20.376], [4.373, 1.219, 18.622], [7.495, 7.198, 24.436], [5.055, 3.702, 24.384], [5.099, 1.952, 22.426], [2.555, 4.033, 18.571], [1.101, 8.947, 24.013], [4.006, 8.858, 18.88], [6.505, 7.082, 17.017], [1.101, 5.448, 24.014], [3.688, 7.199, 22.913], [9.607, 9.743, 18.542], [1.234, 3.894, 20.275], [1.101, 1.948, 24.012], [-0.195, 0.202, 24.385], [6.414, 7.146, 20.32], [8.938, 3.699, 22.912], [8.937, 7.201, 22.912], [-0.196, 7.204, 24.388], [-0.15, 1.953, 22.428], [9.283, 7.381, 17.364], [9.196, 0.103, 20.857], [7.768, 7.064, 18.644], [5.31, 5.369, 20.343], [2.573, 8.948, 22.624], [9.639, 2.954, 16.343], [7.973, 3.589, 19.267], [7.496, 0.198, 24.434], [9.214, 5.152, 18.672], [8.037, 0.285, 19.243], [3.964, 3.656, 20.51], [2.246, 7.196, 24.436], [2.572, 1.951, 22.623], [6.503, 0.223, 20.623], [7.822, 8.95, 22.624], [2.725, 0.081, 18.902], [2.247, 3.698, 24.437], [1.23, 7.269, 20.727], [8.936, 0.2, 22.91], [6.818, 1.914, 18.641], [5.267, 1.869, 20.316], [6.51, 3.594, 20.652], [3.686, 0.2, 22.911], [5.054, 0.203, 24.384], [-0.148, 5.454, 22.429], [7.823, 1.95, 22.622], [5.054, 7.202, 24.387], [0.053, 9.01, 20.25], [-0.149, 8.952, 22.428], [3.93, 0.195, 20.808], [3.971, 7.138, 20.851], [6.351, 5.448, 24.013], [5.101, 8.952, 22.429], [6.683, 5.174, 18.748], [9.246, 3.784, 20.832], [7.497, 3.698, 24.436], [0.322, 2.068, 20.311], [3.621, 3.966, 13.795], [9.23, 0.525, 13.997], [6.522, 7.508, 14.009], [2.264, 5.807, 13.886], [6.944, 5.446, 13.813], [0.007, 9.096, 16.646], [3.064, 2.14, 14.816], [5.369, 5.244, 16.935], [8.627, 4.962, 15.11], [6.734, 8.814, 15.785], [-0.175, 5.478, 16.702], [1.264, 2.03, 16.344], [4.351, 7.328, 13.557], [8.056, 2.445, 14.265], [5.217, 10.407, 15.797], [5.381, 1.819, 16.847], [4.818, 9.44, 13.079], [1.342, 5.844, 18.617], [2.647, 8.313, 14.526], [7.255, 2.525, 12.176], [3.967, 5.726, 18.697], [1.444, 8.779, 18.628], [0.588, 0.356, 14.981], [3.244, -0.056, 14.846], [8.608, 9.777, 15.599], [5.634, 3.563, 13.03], [6.888, 3.511, 16.358], [9.335, 1.999, 18.998], [1.603, 4.137, 16.784], [4.894, 5.486, 14.786]]}, "run_times": ["melt and quench of 2 cells with the learned potential PET-MAD, 64 runs (174 atoms): 2,222 to 5,512 s each on 4 vCPUs (AMD EPYC, Intel Xeon).", "r²SCAN relaxation, 128 runs (174 atoms): 111 to 937 s each on 16 vCPUs (AMD EPYC, Intel Xeon).", "HSE06 single point, 4 runs (174 atoms): 446 to 554 s each on 16 vCPUs (AMD EPYC)."]}